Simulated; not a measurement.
{"formula": "LiFeP2O7", "space_group": "P2_1", "property": "spontaneous polarisation and its reversal", "method": {"name": "r²SCAN+U (U = 2.5 eV on Fe), with a search for a non-polar structure from which the Berry phase could be followed, at 0 K", "program": "The DFT code, with our own scripts for that search", "known_error": "The error of these figures isn't known, since our tests against measurement counted no such run."}, "notes": ["Of six far references that were found, DFT was given only the one that a learned potential, PET-OMat, chose after relaxing each itself. No value here is the potential's.", "The remaining notes are on the crystal's structure and ground state.", "In our tests on oxides, the gap in r²SCAN with a U missed measured ones by 0.5 eV on average, and was about as often too wide as too narrow.", "r²SCAN+U can choose the wrong magnetic order, or give one to a crystal that really has none."], "caution": "Some of these results are doubtful; see the notes after them.", "structure": {"cell": {"a": 4.838, "b": 8.106, "c": 6.977, "beta": 109.28}, "sites": [["Li", "2a", 0.1768, 0, 0.1671], ["Fe", "2a", 0.2186, 0.3613, 0.2342], ["P", "2a", 0.2075, 0.0768, 0.5824], ["P", "2a", 0.4019, 0.6809, 0.0235], ["O", "2a", 0.0619, 0.5375, 0.3628], ["O", "2a", 0.134, 0.1648, 0.3792], ["O", "2a", 0.1902, 0.8253, 0.9807], ["O", "2a", 0.2458, 0.516, 0.0115], ["O", "2a", 0.3923, 0.9244, 0.5853], ["O", "2a", 0.3996, 0.2088, 0.7438], ["O", "2a", 0.3962, 0.1801, 0.1029]], "relaxed_in": "r²SCAN+U (U = 2.5 eV on Fe)", "starting_structure": "a measured one from the Crystallography Open Database"}, "values": {"spontaneous_polarisation_μC_per_cm2": null, "switching_barrier_upper_bound_meV_per_atom": null, "polar_well_depth_upper_bound_meV_per_atom": null, "ideal_switching_field_upper_bound_MV_per_cm": null}, "ground_state": {"method": "r²SCAN+U", "program": "dft", "energy_above_hull_meV_per_atom": 0, "magnetic_order": "antiferromagnetic"}, "notes_on_the_results": {"notes": ["No polarisation or barrier is given. The reference is a non-polar structure halfway to the reversed crystal, but the electrons' state and its Berry phase couldn't be followed smoothly to it. Each atom is taken straight to a nearby place of its kind in the reversed copy, so routes on which a group turns far, and most on which layers slide, aren't tried.", "Relaxed with its symmetry held, the reference has space group P-1, and came out 28.6 meV per atom above the crystal.", "With its own axes and origin, it has a = 4.821 Å, b = 6.884 Å, c = 8.015 Å, alpha = 91.37°, beta = 91.54° and gamma = 108.24°, with Li at 1a (0, 0, 0), Li at 1h (0.5, 0.5, 0.5), Fe at 1b (0, 0, 0.5), Fe at 1e (0.5, 0.5, 0), P at 2i (0.0522, 0.6445, 0.7662), P at 2i (0.3849, 0.7673, 0.2964), O at 2i (0.0981, 0.3171, 0.0766), O at 2i (0.1211, 0.8227, 0.6529), O at 2i (0.1827, 0.537, 0.3417), O at 2i (0.2018, 0.9085, 0.3069), O at 2i (0.3157, 0.5737, 0.7971), O at 2i (0.38, 0.2126, 0.5672) and O at 2i (0.4881, 0.755, 0.1201).", "The calculations for this reference didn't settle, so no depth is given for the polar well.", "The search went on to far references, which take a large shear, or a shift of over 1.2 Å for some atom or 0.56 Å as a root mean square, but any that DFT was given couldn't be relaxed, or changed too far as it relaxed."]}, "run_times": {"this_property": ["r²SCAN+U relaxation, 3 runs (22 atoms, spin-polarised): from 14 s (48 k-points, 2 steps) to 76 s (40 k-points, 24 steps) on 16 vCPUs (AMD EPYC), summing to 2.3 min.", "r²SCAN+U single point, 2 runs (22 atoms, spin-polarised): 26 s (160 k-points) and 32 s (180 k-points) on 16 vCPUs (AMD EPYC).", "r²SCAN+U single point with band energies, 4 runs (22 atoms, 160 k-points, spin-polarised): from 29 s (bands at 97 k-points) to 40 s (bands at 142 k-points) on 16 vCPUs, summing to 2.3 min.", "r²SCAN+U single point with Berry-phase polarisation, 13 runs (22 atoms, 60 k-points, spin-polarised): 62 to 87 s each on 16 vCPUs (AMD EPYC), summing to 17 min.", "The learned potential PET-OMat, screening of polarisation-switching paths (22 atoms, 6 paths): 52 s on 4 vCPUs (AMD EPYC).", "Together these used 6.0 vCPU-hours."]}}